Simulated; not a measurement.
{"formula": "Y3MgRh4", "space_group": "R-3m", "property": "electron–phonon coupling and superconductivity", "method": {"name": "Harmonic phonons and their coupling to the electrons by linear response in r²SCAN, without spin–orbit coupling, and then the isotropic Eliashberg equations, with an assumed μ* of 0.13, the conventional value (arXiv:cond-mat/9604124), which we take at the phonons' root mean square energy", "program": "dft", "known_error": "In our tests on 39 superconductors it gave 0.3 to 5.5 times the measured transition temperature, and typically 1.3 times, on 20 its λ was typically 1.5 times the value inferred from experiment, and a few metals that hardly superconduct, or don't, got transitions of up to 12 K."}, "notes": ["The mesh of phonons stands for a supercell 13 Å wide. The electrons' smearing of 0.4 eV, with which the phonons were calculated, can hide a weak charge-density wave. For the sums over the Fermi surface, the phonons and their coupling were interpolated onto a much denser mesh.", "A transition temperature of zero means that none was found down to 0.1 K."], "values": {"electron_phonon_coupling_lambda": 0.14, "lambda_by_the_element_that_moves": {"Y": 0.05, "Mg": 0.01, "Rh": 0.07}, "three_lowest_branches_share_of_lambda_percent": 31, "most_strongly_coupled_share_of_the_zone_that_gives_half_of_lambda_percent": 46, "superconducting_temperature_K": 0.0, "superconducting_temperature_at_other_mu_star_K": {"0.10": 0, "0.16": 0}, "superconducting_temperature_anisotropic_K": 0.0, "sommerfeld_coefficient_with_phonon_enhancement_mJ_per_K2_per_mol_of_formula_units": 7.2, "states_of_both_spins_at_fermi_level_per_eV_per_atom": 0.34, "plasma_energy_eV": 5.0, "root_mean_square_fermi_speed_1e6_m_per_s": 0.73, "coupling_weighted_logarithmic_mean_phonon_energy_meV": 13, "coupling_weighted_root_mean_square_phonon_energy_meV": 17, "lambda_times_mean_square_phonon_energy_meV2": 38, "phonon_energy_below_which_half_of_lambda_lies_meV": 14, "highest_phonon_energy_meV": 33}, "structure": {"cell": {"a": 4.734, "c": 23.117}, "sites": [["Y", "3a", 0, 0, 0], ["Y", "6c", 0, 0, 0.2444], ["Mg", "3b", 0, 0, 0.5], ["Rh", "6c", 0, 0, 0.1246], ["Rh", "6c", 0, 0, 0.3764]], "relaxed_in": "r²SCAN", "starting_structure": "a calculated one from the Alexandria database"}, "ground_state": {"method": "r²SCAN", "program": "dft", "energy_above_hull_meV_per_atom": 0, "magnetic_order": "none"}, "notes_on_the_results": {"notes": ["With an eighth of the points on the mesh for the Fermi surface, λ comes out 5% higher. The full mesh's density of states is within 3% of the converged one. The phonons' own mesh wasn't refined. At q = (0, 0, 1.5) and q = (0.5, 0, 0.5) in the reciprocal axes of the cell that is given, where a distortion would double the primitive cell, the phonons are merely interpolated, so an instability there could be missed."]}, "run_times": {"this_property": ["r²SCAN single point, 2 runs (8 atoms): 4 s (64 k-points) and 19 s (784 k-points) on 4 vCPUs.", "r²SCAN relaxation (8 atoms, 256 k-points, 3 steps): 8 s on 4 vCPUs (AMD EPYC 9R45).", "r²SCAN DFPT electron–phonon coupling with its ground state, Boltzmann resistivity and Eliashberg equations (8 atoms, 128 k-points, 16-point q-mesh, 3,456-point fine k- and q-mesh): 8.1 min on 60 vCPUs (Intel Xeon).", "Together these used 8.2 vCPU-hours."]}}